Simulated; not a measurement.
{"formula": "Ag2CdIn2", "space_group": "C2/m", "property": "orbital make-up of the electronic states", "method": {"name": "r²SCAN, with Löwdin's projections of the states", "program": "our DFT code", "known_error": "In our tests on 61 crystals, our DFT code and VASP agreed within 0.05 eV on a centre and 1 point on a share nine times in ten, but another choice of orbitals often changes a share by 10 to 60% of itself, and typically moves a centre by 0.1 eV, or by 0.3 for an early metal's d and 0.7 for a metal's p."}, "notes": ["Our DFT code projects the states on free atoms' orbitals, made orthogonal by Löwdin's method, and our own script averages over energy, so counts and shares are approximate.", "A shell's centre is the mean energy of the middle 80% of its filled states, over all its element's atoms, and its marks are the means around their 10% and 90% points. Its count includes its share of the bonds, so a formally empty shell has one too.", "In our tests against measurement (in arXiv:1505.05245 and arXiv:2007.11150), r²SCAN put the d states of Zn and Cd 1.6 to 3.2 eV too high.", "Energies are from the Fermi level, and states are counted down to −12 eV, or −17 for Cd 4d, In 5s and In 5p. A shell may have gaps between its marks, so its centre is a mean and needn't be a level. Weight in a distant band can pull a mark far out, and the centre too.", "Densities of states are of both spins, and are converged to about 5%, except beside narrow peaks and in dips. Those at the Fermi level are averaged over about 0.1 eV, so beside a steep edge they take in its tail.", "The rest of the states lies in shells that aren't named, such as most elements' outer s, or in no orbital, as between the atoms. Most metals' empty p shells aren't projected on, so their neighbours' counts and shares take in part of that weight.", "These states are calculated without spin–orbit coupling, which would split In 5p."], "values": {"filled_shells": {"Ag 4d": {"electrons_per_atom": 9.8, "centre_eV": -5.64, "lower_mark_eV": -6.5, "upper_mark_eV": -4.8}, "Cd 4d": {"electrons_per_atom": 10.0, "centre_eV": -9.65, "lower_mark_eV": -9.8, "upper_mark_eV": -9.3}, "In 5s": {"electrons_per_atom": 1.3, "centre_eV": -5.88, "lower_mark_eV": -8.7, "upper_mark_eV": -1.7}, "In 5p": {"electrons_per_atom": 2.4, "centre_eV": -3.28, "lower_mark_eV": -7.2, "upper_mark_eV": -0.7}}, "states_at_the_fermi_level_per_eV_per_atom": 0.23, "mean_states_per_eV_per_atom_in_ranges_from_the_fermi_level": {"−1.5 to 0 eV": 0.28, "−0.3 to 0 eV": 0.23, "0 to 0.3 eV": 0.25, "0 to 1.5 eV": 0.33}, "shares_at_the_fermi_level_percent": {"In 5p": 52, "In 5s": 15, "Ag 4d": 7, "the rest": 25}, "states_at_the_fermi_level_per_eV_per_atom_of_its_element": {"Ag 4d": 0.043, "Cd 4d": 0.004, "In 5s": 0.087, "In 5p": 0.3}}, "structure": {"cell": {"a": 8.208, "b": 4.771, "c": 5.605, "beta": 89.66}, "sites": [["Ag", "4i", 0.3339, 0, 0.1413], ["Cd", "2a", 0, 0, 0], ["In", "4i", 0.3325, 0, 0.6382]], "relaxed_in": "r²SCAN", "starting_structure": "a calculated one from the Alexandria database"}, "ground_state": {"method": "r²SCAN", "program": "our DFT code", "energy_above_hull_meV_per_atom": 15, "magnetic_order": "none"}, "notes_on_the_results": {"notes": ["Within 1.5 eV of the Fermi level the density of states, per eV and atom and averaged over about 0.1 eV, is highest (0.43) at +0.65 eV. Within 1.5 eV of the Fermi level it is lowest (0.22) at −0.35 eV.", "The remaining notes are on the crystal's structure and ground state.", "The crystal's structure is within 0.1 Å of space group P-3m1."]}, "run_times": {"this_property": ["Our DFT code, r²SCAN single point with density of states (5 atoms, 567 k-points, 3,072-point k-mesh for the density of states): 34 s on 16 vCPUs (Intel Xeon)."]}}